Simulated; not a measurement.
{"property": "capture of carriers at a defect's level", "host": "monoclinic HfO₂", "formula": "HfO2", "space_group": "P2_1/c", "defect": "Sc on a site of Hf next to Ti on a site of Hf", "symbol": "Sc_Hf–Ti_Hf", "level": "(-2/-3)", "series": ["Capture at the levels of Sc_Hf–Ti_Hf in monoclinic HfO₂", "Capture at the (-2/-3) level of Sc_Hf in monoclinic HfO₂, alone and with a neighbouring defect", "Capture at the (-2/-3) level of Ti_Hf in monoclinic HfO₂, alone and with a neighbouring defect"], "method": "Every value is calculated by DFT, and not measured, in our plane-wave PAW DFT code. Each is under its method's name: the screened hybrid HSE06; DD-r²SCAN, which is r²SCAN with a share of 1/ε∞ = 0.22 of unscreened exact exchange; the middle-range hybrid HISS; or plain r²SCAN, whose gap is too narrow. The cell has 144 sites, on r²SCAN's lattice, with one mean-value k-point and smooth cutoffs centred on 510 eV (HSE06 and HISS) and 540 eV (DD-r²SCAN and r²SCAN). Each charge's start came from a search of many sites, shapes and spins in r²SCAN and HSE06, on an earlier build. HSE06 relaxed those starts. To find two states that a downhill path joins, one charge's structure is then given the other charge and relaxed. Each method relaxed both states at those spins, and followed each along the line through the minima, with closed shells kept unpolarised. Lower electronic states were searched for at both minima's structures, and not at the other points. The points take a looser SCF tolerance than the default, which moved a test's energy by under 0.2 meV. Where the carrier leaves its orbital on the defect, the difference of the two curves is extended as a straight line. Levels have Kumagai and Oba's correction (Phys. Rev. B 89, 195205), and count from that method's own band edges. The ions beyond the cell are added, as a second vibration that a point charge displaces, to the relaxation energies, Huang–Rhys factors, light, barriers and cross-sections. Cross-sections follow Alkauskas, Yan and Van de Walle (Phys. Rev. B 90, 075202), on each method's anharmonic curves. All take HSE06's electron–phonon coupling with the bands within 26 meV of the edge, uncorrected for the cell's charge, and a point charge's Sommerfeld factor at HSE06's harmonic mean mass. That analysis is by our own code. There is no spin–orbit coupling, dispersion term, vibrational entropy or narrowing of the gap by vibrations.", "lab_check": {"result": "This kind missed most of the marks that were set before it was compared with measurements. Only its levels passed. The figures are HSE06's, mostly for Si, Ge and GaN, and no gate oxide or silicon nitride was checked.", "levels": "Passed in HSE06 and DD-r²SCAN, and missed in the other two. 55 of 57 were found, and missed by 0.13 eV on average (10% of the gap), and by up to 0.67. DD-r²SCAN's missed by 0.13, HISS's by 0.18 and r²SCAN's by 0.28. Differences within a host missed by 0.14 eV, which is 90% of their mean size, though those over 0.2 eV had the right sign in 93% of pairs. The only three in oxides (Ga₂O₃ and ZnO) were all about 0.4 eV too shallow (34 to 71% of their depth). HSE06's gaps of GaN and AlN are 8% too narrow, and the other hybrids' 5 to 16% too wide. Oxides' gaps may be further off.", "relaxation_energies": "Missed. 20 were too large by 0.17 eV on average (53% of the measured mean), as an offset and not a factor, and the other hybrids' were larger still. In GaN about 0.07 eV of that comes from how the measured ones are defined. Changes within a host were good to 28%, and those over 0.1 eV had the right sign in 96% of pairs. Ten phonon energies were 37% too low, largely as they leave out the ions beyond the cell.", "light": "Missed. All 16 energies were too low, by 0.45 eV on average (17%; DD-r²SCAN's missed by 12% and HISS's by 11%) and by up to 1.3 in ZnO, though changes over 0.2 eV within a host all had the right sign. Ten widths in GaN were within 11% on average, but their order was unreliable.", "cross_sections": "Missed badly. 30 of 44 got a value. The 16 that release under three times their relaxation energy were off by a median factor of 10, and by up to 10⁵. The other 14 were off by a median factor of about 6,000, and by up to 10¹⁰ or more, nearly all too low, as were all 7 at attractive centres.", "barriers": "Missed. The cross-sections' own had a value for only 11, which missed by 0.02 eV on average, or as much as their size. Of the 16 classical barriers on the curves, 8 were under 0.1 eV, and the rest were 0.12 to 2.3 eV. So a high barrier or a small cross-section here doesn't show that the real capture is slow."}, "known_error": "A random sample, of 69 levels of 25 defects, was repeated in HSE06 in a cell about twice as large, at one k-point. In gaps over 2 eV the levels moved by 0.3% of the gap on average, the relaxation energies by 1.5% of their mean and the barriers by 5% of theirs. In narrower gaps those were 1.3%, 7% and 27%, the last mostly in a few cases. Cross-sections typically moved under twofold, but at worst by over 10⁵ (in Ge). By the later, fuller set of those repeats, about one in nine distances between the minima, and one in seven Huang–Rhys factors, moved by 10% or more. Searching 26 crossings in all coordinates changed their barriers by about 20% of their mean, and lowered 5 by over 0.1 eV. In a small cell, VASP's HSE06 repeated 172 sums of the two relaxation energies to 0.3% of their mean in the wider gaps, and to 0.5% in the narrower. In one more it ended in another electronic state, and was 55% higher. A barrier that rests on an extended curve is rough. Searching 61 defects again, with three times the random moves, found a lower state at 7 of their 183 stable charges (4%).", "definitions": "Q is the mass-weighted distance along the straight line from the higher charge's minimum (x = 0) to the lower's (x = 1). A charge's relaxation energy is its energy at the other's structure above its own minimum. Its phonon energy is from the cell's curvature along Q about that minimum, and its Huang–Rhys factor counts the phonons in its relaxation. A barrier on the curves is the least classical energy at which the two states meet, with the carrier at its band's edge. Tunnelling or a crossing off the line can make a real activation energy far lower, and a repulsive centre's field adds to it. Marcus's is (released − λ)²/4λ, for the mean relaxation energy λ, where the two are within twofold. A capture is inverted if it releases more than the final charge's relaxation energy. Light's energies are vertical ones, between the level and that band's edge. They're given where they lie in the gap and both charges keep the carrier on the defect, and don't show that it glows. A width is at half height, for a Gaussian. It takes one vibration along the line for all those in the cell, and so is narrower than they would give wherever soft and stiff ones both take part. A cross-section is for direct capture by many phonons alone, into one final structure, and is the coefficient over √(3kT/m), with the density-of-states mass. It leaves out capture through excited or hydrogen-like states, other vibrations, Auger capture and light, so a real one can be far larger. The carrier is taken to be in its band, though many oxides trap holes by themselves. A host's atom between the sites, with an empty site beside it, has sometimes just swung aside by about 1 Å, with its bonds whole. A small v is a vacancy.", "notes_with_values_in_HSE06_unless_they_name_another_method": ["In this host HSE06 traps a hole with no defect, about 0.11 eV from its band's edge. So a defect binds one only by as much as its level is deeper than that.", "Some of these results are doubtful; see the notes after them."], "band_gap_eV": {"HSE06": 5.72, "DD-r²SCAN": 6.58, "HISS": 6.58, "r²SCAN": 4.59}, "level_above_valence_band_eV": {"HSE06": 5.47, "DD-r²SCAN": 5.83, "HISS": 6.04, "r²SCAN": 4.6}, "distance_between_the_minima_u½Å": {"HSE06": 1.41, "DD-r²SCAN": 1.42, "HISS": 1.44, "r²SCAN": 1.24}, "longest_move_of_an_atom_Å": {"HSE06": 0.12, "DD-r²SCAN": 0.11, "HISS": 0.11, "r²SCAN": 0.09}, "part_of_each_relaxation_energy_from_ions_beyond_the_cell_eV": 0.28, "states": [{"charge": -2, "net_spin_μB": 1, "structure_in_HSE06": "One Sc lies on a 7-fold site of Hf, with 7 O at 2.05 to 2.32 Å. One Ti lies on a 7-fold site of Hf, with 7 O at 2.04 to 2.32 Å. Those two atoms are 3.98 Å apart.", "relaxation_energy_eV": {"HSE06": 0.92, "DD-r²SCAN": 0.98, "HISS": 1.05, "r²SCAN": 0.73}, "phonon_energy_meV": {"HSE06": 53, "DD-r²SCAN": 55, "HISS": 57, "r²SCAN": 50}, "Huang_Rhys_factor": {"HSE06": 15.0, "DD-r²SCAN": 16.0, "HISS": 17.0, "r²SCAN": 12.0}}, {"charge": -3, "net_spin_μB": 2, "structure_in_HSE06": "One Sc lies on a 7-fold site of Hf, with 7 O at 2.06 to 2.34 Å. One Ti lies on a 7-fold site of Hf, with 7 O at 2.14 to 2.34 Å. Those two atoms are 3.98 Å apart.", "relaxation_is_a_rough_one_from_an_extended_curve_in": "r²SCAN", "relaxation_energy_eV": {"HSE06": 0.82, "DD-r²SCAN": 0.91, "HISS": 0.99, "r²SCAN": 0.6}, "phonon_energy_meV": {"HSE06": 49, "DD-r²SCAN": 51, "HISS": 53, "r²SCAN": 43}, "Huang_Rhys_factor": {"HSE06": 15.0, "DD-r²SCAN": 16.0, "HISS": 17.0, "r²SCAN": 11.0}}], "electron_capture": {"reaction": "Sc_Hf–Ti_Hf(-2) + e⁻ → Sc_Hf–Ti_Hf(-3)", "centre": "repulsive", "energy_released_eV": {"HSE06": 0.24, "DD-r²SCAN": 0.75, "HISS": 0.53, "r²SCAN": -0.01}, "barrier_on_the_curves_eV": {"DD-r²SCAN": 0.01, "HISS": 0.06}, "Marcus's_barrier_eV": {"HSE06": 0.11, "DD-r²SCAN": 0.01, "HISS": 0.06, "r²SCAN": 0.17}, "absorbed_light_that_frees_the_carrier_eV": {"HSE06": 1.17, "DD-r²SCAN": 1.73, "HISS": 1.58, "r²SCAN": 0.72}, "direct_multiphonon_cross_section_at_300_K_cm²": {"HSE06": 5.2e-20, "DD-r²SCAN": 2.3e-18, "HISS": 4.1e-19, "r²SCAN": 3.6e-21}, "its_range_among_the_hybrids_in_decades": 1.6, "in_HSE06": {"coupling_eV_per_u½Å": 0.058, "coupling_taken_at": "Sc_Hf–Ti_Hf(-3)", "Sommerfeld_factor_at_300_K": 0.00016, "coefficient_at_300_K_cm³_per_s": 4.8e-13, "cross_section_cm²": {"150 K": 1.6e-21, "450 K": 3.5e-19}, "its_activation_energy_near_300_K_eV": 0.13}}, "hole_capture": {"reaction": "Sc_Hf–Ti_Hf(-3) + h⁺ → Sc_Hf–Ti_Hf(-2)", "centre": "attractive", "energy_released_eV": {"HSE06": 5.47, "DD-r²SCAN": 5.83, "HISS": 6.04, "r²SCAN": 4.6}, "barrier_rests_on_an_extended_curve_in": "HSE06, DD-r²SCAN, HISS and r²SCAN", "barrier_on_the_curves_eV": {"HSE06": "over 2.5", "DD-r²SCAN": "over 2.5", "HISS": "over 2.5", "r²SCAN": "over 2.5"}, "Marcus's_barrier_eV": {"HSE06": "over 2.5", "DD-r²SCAN": "over 2.5", "HISS": "over 2.5", "r²SCAN": "over 2.5"}, "emitted_light_eV": {"HSE06": 4.55, "DD-r²SCAN": 4.85, "HISS": 4.99, "r²SCAN": 3.86}, "its_width_at_0_K_eV": {"HSE06": 0.56, "DD-r²SCAN": 0.58, "HISS": 0.6, "r²SCAN": 0.52}, "doubts_on_the_cross_section": "In HSE06 the capture releases over three times its relaxation energy, where one vibration gives far too little, and other routes usually take over. An attractive centre often captures much faster through its hydrogen-like states.", "direct_multiphonon_cross_section_at_300_K_cm²": {"HSE06": "under 1e-24", "DD-r²SCAN": "under 1e-24", "HISS": "under 1e-24", "r²SCAN": "under 1e-24"}, "in_HSE06": {"coupling_eV_per_u½Å": 0.02, "coupling_taken_at": "Sc_Hf–Ti_Hf(-2)", "Sommerfeld_factor_at_300_K": 45.0}}, "agreement_between_methods": {"the_level_lies": {"in the gap's upper half": "HSE06, DD-r²SCAN and HISS", "outside the gap": "r²SCAN"}, "the_lower_barrier_on_the_curves_is": {"the electron's": "HSE06, DD-r²SCAN, HISS and r²SCAN"}, "the_electron's_capture_is": {"not inverted": "HSE06, DD-r²SCAN, HISS and r²SCAN"}, "the_hole's_capture_is": {"inverted": "HSE06, DD-r²SCAN, HISS and r²SCAN"}, "range_of_λ_among_the_hybrids_as_percent_of_its_mean": 16}, "atoms_in_HSE06": {"orbital_that_takes_the_carrier": "By Löwdin's projections at x = 0.5 and one k-point, which can make like atoms differ, it has 81% on Ti1 (mostly d), and 2% on the half of the atoms that is furthest from the defect.", "bonds_and_near_distances_that_change_most_Å_from_-2_to_-3": ["O4–Ti1 2.056 → 2.171", "O1–Ti1 2.035 → 2.148", "O2–Ti1 2.041 → 2.138", "O8–Ti1 2.183 → 2.254", "O9–Hf1 2.204 → 2.142", "O9–Ti1 2.184 → 2.243"], "columns": "atom | place at x = 0, in Å from the defect's middle | move to x = 1, in Å | moments at x = 0 and 1, in μB | Bader charges likewise", "nearest_atoms": ["Sc1 | -0.21 1.50 1.28 | -0.01 0.01 0.00 | 0.00 0.01 | 2.17 2.17", "Ti1 | 0.21 -1.50 -1.28 | -0.07 0.01 -0.01 | 0.88 1.58 | 2.10 1.66", "O1 | 1.36 -2.99 -2.06 | 0.03 -0.07 -0.01 | 0.01 0.03 | -1.35 -1.35", "O2 | 1.92 -0.41 -1.05 | 0.04 0.01 0.00 | 0.02 0.02 | -1.34 -1.35", "O3 | 1.51 0.43 1.58 | -0.01 0.00 0.00 | 0.00 0.00 | -1.36 -1.36", "O4 | 0.92 -2.15 0.54 | 0.03 -0.04 0.06 | 0.00 0.02 | -1.34 -1.35", "O5 | 0.94 3.04 0.55 | 0.00 0.00 0.00 | 0.00 0.00 | -1.36 -1.36", "O6 | -0.91 0.05 -0.14 | -0.05 0.06 0.02 | 0.01 0.02 | -1.40 -1.40", "O7 | 0.52 2.19 3.19 | 0.00 0.00 0.01 | 0.00 0.00 | -1.36 -1.36", "O8 | -1.39 -2.63 -0.33 | -0.10 -0.03 0.06 | 0.01 0.03 | -1.41 -1.42", "O9 | -0.43 -0.03 -2.76 | -0.04 0.07 -0.06 | 0.01 0.03 | -1.40 -1.41", "O10 | -1.82 2.65 2.28 | 0.00 0.00 0.00 | 0.00 0.00 | -1.42 -1.42", "O11 | -1.34 -0.06 2.50 | 0.00 0.00 0.01 | 0.00 0.00 | -1.41 -1.41", "O12 | -0.96 -2.56 -2.98 | -0.05 -0.03 -0.03 | 0.01 0.02 | -1.40 -1.42", "Hf1 | 0.63 1.50 -3.93 | -0.01 0.00 0.00 | 0.00 0.01 | 2.76 2.76"]}, "curves_in_HSE06": {"columns": "x | Q in u½Å | the cell's energy in eV above its own minimum, of Sc_Hf–Ti_Hf(-2) | of Sc_Hf–Ti_Hf(-3). Brackets mark a point that the curve leaves out, as one charge's electrons are changing their state there or before it, and a dash one that wasn't obtained.", "points": ["-1.89 | -2.66 | 2.595 | –", "-1.40 | -1.97 | 1.408 | –", "-0.93 | -1.31 | 0.609 | –", "-0.46 | -0.65 | 0.146 | (0.861)", "0.00 | 0.00 | 0.000 | 0.540", "0.25 | 0.35 | 0.041 | 0.312", "0.50 | 0.70 | 0.163 | 0.141", "0.75 | 1.06 | 0.363 | 0.036", "1.00 | 1.41 | 0.637 | 0.000", "1.50 | 2.11 | 1.404 | 0.141", "2.04 | 2.86 | (2.507) | 0.597", "2.59 | 3.64 | – | 1.395", "3.18 | 4.47 | – | 2.593"]}, "host_crystal": {"primitive_cell_Å": ["5.1136 0.0000 -0.0068", "0.0000 5.1816 0.0000", "-0.8647 0.0000 5.2237"], "supercell_matrix": [[-1, 2, -1], [1, 2, 1], [2, -1, -1]], "nearest_image_Å": 12.4, "means_over_directions_in_r²SCAN": {"optical_permittivity": 4.55, "static_permittivity": 17.6, "mean_longitudinal_optical_phonon_meV": 83}, "masses_of_one_band_and_valley_in_HSE06": {"electron": {"density_of_states": 1.6, "harmonic_mean": 1.3}, "hole": {"density_of_states": 3.1, "harmonic_mean": 2.7}}}, "notes_on_the_results": {"notes_with_values_in_HSE06_unless_they_name_another_method": ["In the search for starts this pair at -2 and -3 lay above its separated parts at every Fermi level, so there it isn't bound, and would last only while they can't move.", "In r²SCAN the level lies outside the gap, so one of the two charges would give up its carrier to a band."]}, "run_times": ["HSE06 relaxation and search for lower electronic states in our DFT code, 3 runs (144 atoms): 43 to 58 s each on one H100.", "HSE06 in our DFT code: both charges' relaxations, the points of both curves, and the searches for lower electronic states (144 atoms): 344 s on one H100.", "HSE06 relaxation of the perfect supercell, and band edges in the primitive cell, in our DFT code (144 atoms): 19 s on one H200.", "HSE06 electron–phonon couplings with the band edges in our DFT code (144 atoms): 276 s on one H100.", "DD-r²SCAN in our DFT code: both charges' relaxations, the points of both curves, and the searches for lower electronic states (144 atoms): 474 s on one H100.", "DD-r²SCAN relaxation of the perfect supercell, and band edges in the primitive cell, in our DFT code (144 atoms): 17 s on one H200.", "HISS in our DFT code: both charges' relaxations, the points of both curves, and the searches for lower electronic states (144 atoms): 497 s on one H100.", "HISS relaxation of the perfect supercell, and band edges in the primitive cell, in our DFT code (144 atoms): 49 s on one H200.", "r²SCAN in our DFT code: both charges' relaxations, the points of both curves, and the searches for lower electronic states (144 atoms): 1,981 s on 32 vCPUs (AMD EPYC 9755).", "r²SCAN relaxation of the perfect supercell, and band edges in the primitive cell, in our DFT code (144 atoms): 20 s on 32 vCPUs (AMD EPYC)."]}